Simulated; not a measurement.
{"formula": "CuHg2AlSe4", "space_group": "I-4", "property": "lattice thermal conductivity", "of": {"temperature_K": 600}, "method": {"name": "the phonons' Boltzmann equation with three-phonon, four-phonon and isotope scattering, and wave-like tunnelling between branches, on forces from r²SCAN+rVV10", "program": "The DFT code, phono3py 4.13 and FourPhonon 1.3, with our own scripts for the force constants", "known_error": "In our tests near 300 K, some in PBEsol, crystals that were too anharmonic for this method or had imaginary modes came out at 0.3 to 4 times the measured value."}, "notes": ["The crystal is taken as perfectly ordered, and any mixing of its elements on one kind of site, as in a solid solution, would usually lower the conductivity, and greatly if their masses differ widely.", "An element's sites are numbered in the order in which the structure lists them.", "Wavevectors q are in the reciprocal axes of the conventional cell.", "The values leave out spin–orbit coupling.", "The remaining notes are on the crystal's structure and ground state.", "r²SCAN+rVV10 puts Cu's and Ag's filled d levels too high, so such a compound's gap is typically 0.6 to 1.1 eV too narrow, and can close."], "caution": "Some of these results are doubtful; see the notes after them.", "values": {"conductivity_W_per_m_K": null}, "structure": {"cell": {"a": 5.887, "c": 11.466}, "sites": [["Cu", "2a", 0, 0, 0], ["Hg", "2b", 0, 0, 0.5], ["Hg", "2c", 0, 0.5, 0.25], ["Al", "2d", 0, 0.5, 0.75], ["Se", "8g", 0.21, 0.2506, 0.8758]], "relaxed_in": "r²SCAN+rVV10", "starting_structure": "a calculated one from the Alexandria database"}, "ground_state": {"method": "r²SCAN+rVV10", "program": "dft", "energy_above_hull_meV_per_atom": 7, "magnetic_order": "none"}, "notes_on_the_results": {"notes": ["The conductivity isn't settled, since in displacements as large as thermal motion's at 600 K the cubic forces are 34.2% of the harmonic ones, and we trust force constants of the lattice at rest only up to 30%. The fitted force constants give no imaginary phonon.", "Its phonons' widths are on average 13.3% of their frequencies, where we trust this perturbation theory only up to 8%. Without four-phonon scattering, whose calculated rates are unsure once they are so high, the mean width would be 8.0%. The solution itself came to 0.38 W/(m K), as a mean over directions. That and the figures below may be far off, and count as no values. In our tests, crystals that were too anharmonic mostly came out at 0.4 to 0.9 times their measured conductivities, but CuI at 4 times. The force constants were fitted to the forces in 178 randomly displaced supercells, without the long-range forces of Born charges, for which the crystal's gap in r²SCAN+rVV10 is too narrow.", "By direction, the solution came to 0.38 W/(m K) in the plane of a and b, and 0.39 along c.", "The heat capacity is 1.64 MJ/(m³ K). In displacements as large as classical thermal motion's, the cubic forces are 34% of the harmonic ones. The strongest bonds set that figure, which says little of a loosely held atom. Over all the modes, most of which carry little heat, the phonons' widths are on average 13.3% of their frequencies, and would be 8.0% without four-phonon scattering. Four-phonon collisions make 45% of the scattering of those that carry the heat.", "Half of the heat is carried by phonons below 18 cm⁻¹, and nine tenths below 89, in a spectrum that reaches 365 and whose widest gap runs from 209 to 337. Half is carried by free paths of over 9.5 nm, in modes that hold 0.23% of the heat capacity. Half is carried by phonons that are faster than 1.5 km/s, and half by those that live longer than 5.4 ps. These medians follow whichever modes still carry the heat, so more scattering can raise them.", "By frequency, in steps of 10 cm⁻¹ from zero, the shares of the heat are 21, 35, 6, 8, 6, 3, 2, 4, 6 and 5%, with 4% above 100. By branch, counted from the lowest at each wavevector, the first 6 carry 34, 23, 6, 4, 5 and 6%, and the other 18 together 23%.", "These are the 8 modes with the largest shares of the heat on this mesh of 1,210 wavevectors, each with its number of equivalent wavevectors, its frequency, speed and lifetime, and their joint share: branch 1 at q = (1/11, 0, 0), ×4, 10 cm⁻¹, 1.8 km/s, 56 ps, 9.6%; branch 1 at q = (1/11, 0, 1/5), ×8, 9 cm⁻¹, 1.2 km/s, 46 ps, 6.1%; branch 1 at q = (0, 0, 1/5), ×2, 11 cm⁻¹, 1.8 km/s, 53 ps, 5.3%; branch 2 at q = (0, 0, 1/5), ×2, 11 cm⁻¹, 1.8 km/s, 53 ps, 5.3%; branch 1 at q = (1/11, 1/11, 0), ×4, 9 cm⁻¹, 1.3 km/s, 73 ps, 5.3%; branch 2 at q = (1/11, 0, 1/5), ×8, 15 cm⁻¹, 1.7 km/s, 15 ps, 4.2%; branch 2 at q = (1/11, 0, 0), ×4, 10 cm⁻¹, 1.8 km/s, 26 ps, 4.2%; branch 1 at q = (1/11, 1/11, 1/5), ×8, 12 cm⁻¹, 1.2 km/s, 22 ps, 2.5%. The modes nearest Γ also stand for the longer waves that the mesh misses, so their shares, and those of the lowest frequencies, depend on the mesh. The four-phonon rates are sampled at random, so the lifetime and share of a mode that is scattered mostly that way can be far off.", "It would be 89% higher without four-phonon scattering, the same with one isotope of each element, and the same by relaxation times. Tunnelling between modes gives 39% of it, or 0.15 W/(m K), which is left out of the shares of the heat above. Our own correction for the longest sound waves, which phono3py's mesh samples poorly, gives 11% of the conductivity. In grains of 100 nm, whose walls scatter every phonon, it is 0.33 W/(m K), or 87% as much. Of the heat in those grains, tunnelling aside, half is carried below 28 cm⁻¹ and nine tenths below 92, and the lowest three branches carry 51%. With the bulk crystal's tunnelling, the conductivity within such a grain is 0.33 W/(m K) along a, 0.33 along b and 0.32 along c. Tunnelling isn't calculated again for the mean values without four-phonon scattering, with one isotope of each element and in grains, but is held at 0.15 W/(m K).", "By the fitted force constants, the lowest optical mode at Γ is 27 cm⁻¹, moving the atoms mostly perpendicular to c, with 77% of its kinetic energy on Hg (44% on Hg2 and 34% on Hg1) and 18% on Se; and the lowest mode of the waves that double the cell, at the zone-boundary point q = (0, 0, 1), is 21 cm⁻¹, moving the atoms mostly perpendicular to c, with 82% of its kinetic energy on Hg (45% on Hg2 and 38% on Hg1) and 18% on Se. Under 40 cm⁻¹ the fit can be off by tens of cm⁻¹, and can hide a weak instability.", "At 600 K its phonons are strongly damped. Heat then also shifts their frequencies, which is left out, and can change the value by a third or more.", "A separate calculation of its harmonic spectrum, by frozen waves, found no imaginary mode at its own wavevectors."]}, "run_times": {"this_property": ["Drawing of randomly displaced supercells: 2 s on 4 vCPUs (AMD EPYC).", "r²SCAN+rVV10 single point, 182 runs: from 18 s (24 atoms, 32 k-points) to 72 s (40 atoms, 30 k-points) on 16 vCPUs, summing to 1.7 h.", "phono3py and FourPhonon, phonon Boltzmann transport with three-phonon scattering and randomly sampled four-phonon processes, after a fit of force constants to given forces (8 atoms, 1,210 three-phonon q-points): 2.8 min on 16 vCPUs (AMD EPYC).", "Together these used 28 vCPU-hours."]}}